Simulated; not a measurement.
{"formula": "AcHS", "space_group": "P6_3/mmc", "property": "lattice thermal conductivity", "of": {"temperature_K": 300}, "method": {"name": "the phonons' Boltzmann equation with three-phonon, four-phonon and isotope scattering, and wave-like tunnelling between branches, on forces from r²SCAN", "program": "The DFT code, phono3py 4.13 and FourPhonon 1.3, with our own scripts for the force constants", "known_error": "In our test of r²SCAN near 300 K on 44 crystals that are bonded in three dimensions, it lay typically 13% above single crystals' measured values and 50% above polycrystals', and one in ten was off by a factor of 2. None of those was a metal or a magnet, or held hydrogen."}, "notes": ["The crystal is taken as perfectly ordered, and any mixing of its elements on one kind of site, as in a solid solution, would usually lower the conductivity, and greatly if their masses differ widely.", "The conductivity is a mean over directions, for the perfect lattice as it is at 0 K, whether or not that survives to this temperature.", "The force constants were fitted to the forces in 92 randomly displaced supercells, with Born charges found by perturbation theory with r²SCAN.", "The strongest bonds set the cubic forces' share, which says little of a loosely held atom.", "The carriers' medians are weighted by the heat that each mode carries, and that of the free path needn't be the product of the other two. These medians follow whichever modes still carry the heat, so more scattering can raise them.", "Branches are counted from the lowest at each wavevector.", "The phonons' mesh has 2,025 wavevectors, and a listed mode's share of the heat is that of all its equivalent wavevectors together. The modes nearest Γ also stand for the longer waves that the mesh misses, so their shares, and those of the lowest frequencies, depend on the mesh.", "Tunnelling between branches is in the conductivity, and is left out of the shares of the heat and of the medians.", "The grains' walls are taken to scatter every phonon. The values by axis within one grain include tunnelling.", "Hydrogen's zero-point motion is large, and its effect on the force constants is left out. In our test, r²SCAN gave LiH 1.5 times its measured conductivity, and NaH 3 times a pressed pellet's.", "Ac is taken as one isotope, and the defects that radioactive decay leaves in a real crystal, which lower its conductivity, are left out.", "Wavevectors q are in the reciprocal axes of the conventional cell.", "The vibrations are calculated without spin–orbit coupling, which can shift them with such heavy atoms.", "The remaining notes are on the crystal's structure and ground state.", "The gap in r²SCAN is typically 20 to 30% too narrow, by our tests."], "values": {"conductivity_W_per_m_K": 8.3, "conductivity_by_axis_W_per_m_K": {"a": 8.6, "b": 8.6, "c": 7.7}, "isotopically_pure_conductivity_W_per_m_K": 8.8, "conductivity_in_100_nm_grains_W_per_m_K": 5.2, "conductivity_by_axis_within_one_100_nm_grain_W_per_m_K": {"a": 5.8, "b": 5.8, "c": 4.1}, "frequency_below_which_heat_is_carried_in_100_nm_grains_cm-1": {"50%": 79, "90%": 145}, "percent_of_heat_by_the_lowest_three_branches_in_100_nm_grains": 51, "lattice_thermal_diffusivity_mm2_per_s": 5.6, "isochoric_heat_capacity_MJ_per_m3_K": 1.47, "heat_carriers": {"median_free_path_nm": 39, "median_speed_km_per_s": 2.2, "median_lifetime_ps": 18, "percent_of_heat_capacity_that_carries_half_the_heat": 3.5}, "frequency_below_which_heat_is_carried_cm-1": {"50%": 67, "90%": 120}, "percent_of_heat_by_frequency_cm-1": {"0 to 25": 15, "25 to 50": 20, "50 to 75": 23, "75 to 100": 25, "100 to 125": 7, "125 to 150": 3, "150 to 175": 0, "175 to 200": 1, "200 to 225": 1, "over 225": 4}, "percent_of_heat_by_branch": {"1": 17, "2": 18, "3": 28, "4": 13, "5": 10, "6": 7, "7 to 18": 7}, "modes_that_carry_the_most_heat": [{"branch": 3, "at": "q = (0, 0, 1/9)", "equivalent_wavevectors": 2, "frequency_cm-1": 19, "speed_km_per_s": 3.9, "lifetime_ps": 670, "percent_of_heat": 6.4}, {"branch": 1, "at": "q = (1/15, 0, 1/9)", "equivalent_wavevectors": 12, "frequency_cm-1": 19, "speed_km_per_s": 2.4, "lifetime_ps": 160, "percent_of_heat": 3.7}, {"branch": 3, "at": "q = (1/15, 0, 0)", "equivalent_wavevectors": 6, "frequency_cm-1": 28, "speed_km_per_s": 4.5, "lifetime_ps": 66, "percent_of_heat": 3.2}, {"branch": 3, "at": "q = (1/15, 0, 1/9)", "equivalent_wavevectors": 12, "frequency_cm-1": 34, "speed_km_per_s": 4.3, "lifetime_ps": 31, "percent_of_heat": 2.2}, {"branch": 2, "at": "q = (1/15, 0, 0)", "equivalent_wavevectors": 6, "frequency_cm-1": 17, "speed_km_per_s": 2.7, "lifetime_ps": 120, "percent_of_heat": 2.1}, {"branch": 1, "at": "q = (1/15, 0, 2/9)", "equivalent_wavevectors": 12, "frequency_cm-1": 27, "speed_km_per_s": 2.4, "lifetime_ps": 110, "percent_of_heat": 1.9}, {"branch": 2, "at": "q = (1/15, 0, 1/9)", "equivalent_wavevectors": 12, "frequency_cm-1": 20, "speed_km_per_s": 2.6, "lifetime_ps": 71, "percent_of_heat": 1.9}, {"branch": 3, "at": "q = (1/15, 1/15, 1/9)", "equivalent_wavevectors": 12, "frequency_cm-1": 51, "speed_km_per_s": 4.2, "lifetime_ps": 18, "percent_of_heat": 1.0}], "heat_capacity_weighted_anharmonic_linewidth_percent_of_frequency": 1.2, "cubic_forces_at_classical_thermal_displacements_percent_of_harmonic": 16, "four_phonon_percent_of_heat_carrying_phonons_scattering": 7, "tunnelling_percent_of_conductivity": 1}, "structure": {"cell": {"a": 4.233, "c": 7.865}, "sites": [["Ac", "2c", "1/3", "2/3", 0.25], ["H", "2d", "1/3", "2/3", 0.75], ["S", "2a", 0, 0, 0]], "relaxed_in": "r²SCAN", "starting_structure": "a calculated one from the Alexandria database"}, "ground_state": {"method": "r²SCAN", "program": "dft", "energy_above_hull_meV_per_atom": 0, "magnetic_order": "none"}, "notes_on_the_results": {"notes": ["The conductivity would be 8% higher without four-phonon scattering, and 2% lower in the relaxation-time approximation.", "Our own correction for the longest sound waves, which phono3py's mesh samples poorly, gives 8% of the conductivity.", "By the fitted force constants, the lowest optical mode at Γ is 71 cm⁻¹, moving the atoms mostly perpendicular to c, with 100% of its kinetic energy on Ac; and the lowest mode of the waves that double the cell, at A, is 50 cm⁻¹, moving the atoms mostly perpendicular to c, with 93% of its kinetic energy on Ac. A mode can be low because its atoms are heavy, so these shares needn't show which atom is held most loosely.", "A separate calculation of its harmonic spectrum, by frozen waves, found no imaginary mode at its own wavevectors."]}, "run_times": {"this_property": ["Drawing of randomly displaced supercells: 1 s on 4 vCPUs (AMD EPYC).", "r²SCAN single point, 90 runs: from 20 s (18 atoms, 16 k-points) to 76 s (30 atoms, 12 k-points) on 4 vCPUs (Intel Xeon), summing to 63 min.", "r²SCAN single point, 6 runs: from 7 s (18 atoms, 54 k-points) to 40 s (30 atoms, 36 k-points) on 16 vCPUs, summing to 2.1 min.", "r²SCAN DFPT permittivity and Born charges with their ground state (6 atoms, 108 k-points, 144-point k-mesh for the field's response in a reduced basis, 400-point k-mesh for the sum of the electric susceptibility): 3.0 min on 4 vCPUs (Intel Xeon).", "phono3py and FourPhonon, phonon Boltzmann transport with three-phonon scattering and randomly sampled four-phonon processes, after a fit of force constants to given forces (6 atoms, 2,025 three-phonon q-points): 2.9 min on 16 vCPUs (AMD EPYC).", "Together these used 5.7 vCPU-hours."]}}